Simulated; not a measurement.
{"formula": "Nb9Mo7", "space_group": "Pm-3m", "property": "plasma frequency and Fermi velocity", "method": {"name": "r²SCAN", "program": "The DFT code and BoltzTraP2 26.3.1", "known_error": "In our tests on 28 metals, its plasma frequencies missed the measured ones by 13% in the median and were mostly too high, most of all in the magnets Fe and FeSn, at 1.7 and 2.6 times the measured."}, "notes": ["BoltzTraP2 interpolated the bands from 231 irreducible k-points. The sums over the Fermi surface are at 300 K, without spin–orbit coupling. The plasma frequency is Drude's, unscreened. All electrons are taken to have one mean free path λ, which isn't calculated. Correlations that make electrons heavier are left out."], "structure": {"cell": {"a": 6.457}, "sites": [["Nb", "1a", 0, 0, 0], ["Nb", "8g", 0.2518, 0.2518, 0.2518], ["Mo", "1b", 0.5, 0.5, 0.5], ["Mo", "3c", 0, 0.5, 0.5], ["Mo", "3d", 0.5, 0, 0]], "relaxed_in": "r²SCAN", "starting_structure": "a calculated one from the Open Quantum Materials Database"}, "values": {"plasma_frequency_eV": 7.7, "rms_fermi_velocity_1e5_m_per_s": 8.17, "resistivity_times_mean_free_path_1e-16_ohm_m2": 7.09}, "ground_state": {"method": "r²SCAN", "program": "dft", "energy_above_hull_meV_per_atom": 11, "magnetic_order": "none"}, "notes_on_the_results": {"notes": ["On their own k-mesh, these sums have 0.57 states per eV and atom at the Fermi level."]}, "run_times": {"this_property": ["r²SCAN single point with band energies (16 atoms, 256 k-points, bands at 20 k-points): 21 s on 4 vCPUs (AMD EPYC).", "r²SCAN single point with band energies, 6 runs (16 atoms, 256 k-points): from 10 s (bands at 44 k-points) to 39 s (bands at 320 k-points) on 16 vCPUs (AMD EPYC), summing to 2.3 min.", "BoltzTraP2, band interpolation and Boltzmann transport, 4 runs (16 atoms, 15 bands): from 11 s (20 irreducible k-points) to 21 s (231 irreducible k-points) on 4 vCPUs (AMD EPYC), summing to 60 s.", "Together these used 42 vCPU-minutes."]}}